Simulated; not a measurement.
{"formula": "InAs", "space_group": "Fm-3m", "property": "lattice thermal conductivity", "of": {"temperature_K": 300}, "method": {"name": "the phonons' Boltzmann equation with three-phonon, four-phonon and isotope scattering but none by electrons, and wave-like tunnelling between branches, on forces from r²SCAN", "program": "The DFT code, phono3py 4.13 and FourPhonon 1.3, with our own scripts for the force constants", "known_error": "In our tests near 300 K, some in PBEsol, crystals that were too anharmonic for this method or had imaginary modes came out at 0.3 to 4 times the measured value."}, "notes": ["In r²SCAN the crystal has no gap, or one of under 0.1 eV. Heat that electrons carry, which is most of a good metal's, is left out, and so is their scattering of phonons. In our test, InAs, InSb and black phosphorus, whose calculated gaps are under 0.1 eV, came within 13% of their measured conductivities. Cu, TiC and θ-TaN came within 15% of the lattice's part in published calculations that have that scattering, but W was 4 times as high. Al was about 2 to 3.5 times as high as published even without it. TiN, HfN, TaC and NbC, which were checked for their high values, were 4 to 9 times as high as published lattice parts.", "The supercells' electrons are smeared by 0.2 eV, which weakens any anomaly that comes from the Fermi surface.", "Wavevectors q are in the reciprocal axes of the conventional cell.", "The remaining notes are on the crystal's structure and ground state.", "A real form can lie above another if it is made at high pressure or temperature. DFT can also misrank two forms, as r²SCAN puts rutile above anatase, and hcp Co above bcc."], "caution": "Some of these results are doubtful; see the notes after them.", "structure": {"cell": {"a": 5.685}, "sites": [["In", "4a", 0, 0, 0], ["As", "4b", 0.5, 0.5, 0.5]], "relaxed_in": "r²SCAN", "starting_structure": "a calculated one from the Materials Project"}, "values": {"conductivity_W_per_m_K": null}, "ground_state": {"method": "r²SCAN", "program": "dft", "energy_above_hull_meV_per_atom": 241, "magnetic_order": "none"}, "notes_on_the_results": {"notes": ["The conductivity isn't settled, since in displacements as large as thermal motion's at 300 K the cubic forces are 31.8% of the harmonic ones, and we trust force constants of the lattice at rest only up to 30%. Its phonons' widths are on average 7.4% of their frequencies. The fitted force constants give no imaginary phonon.", "The solution itself came to 2.92 W/(m K), as a mean over directions. That and the figures below may be far off, and count as no values. In our tests, crystals that were too anharmonic mostly came out at 0.4 to 0.9 times their measured conductivities, but CuI at 4 times. The force constants were fitted to the forces in 72 randomly displaced supercells, without the long-range forces of Born charges, which need a gap.", "The heat capacity is 1.76 MJ/(m³ K). In displacements as large as classical thermal motion's, the cubic forces are 32% of the harmonic ones. The strongest bonds set that figure, which says little of a loosely held atom. Over all the modes, most of which carry little heat, the phonons' widths are on average 7.4% of their frequencies. Four-phonon collisions make 17% of the scattering of those that carry the heat.", "Half of the heat is carried by phonons below 65 cm⁻¹, and nine tenths below 119, in a spectrum that reaches 171. Half is carried by free paths of over 4.5 nm, in modes that hold 10% of the heat capacity. Half is carried by phonons that are faster than 2.0 km/s, and half by those that live longer than 1.9 ps. These medians follow whichever modes still carry the heat, so more scattering can raise them.", "By frequency, in steps of 20 cm⁻¹ from zero, the shares of the heat are 14, 11, 18, 22, 13, 13 and 7%, with 2% above 140. By branch, counted from the lowest at each wavevector, they are 29, 28, 23, 9, 9 and 2%.", "These are the 8 modes with the largest shares of the heat on this mesh of 9,261 wavevectors, each with its number of equivalent wavevectors, its frequency, speed and lifetime, and their joint share: branch 3 at q = (1/21, 1/21, 1/21), ×8, 19 cm⁻¹, 3.9 km/s, 40 ps, 3.2%; branch 1 at q = (2/21, 0, 0), ×6, 10 cm⁻¹, 1.8 km/s, 220 ps, 2.7%; branch 2 at q = (2/21, 0, 0), ×6, 10 cm⁻¹, 1.8 km/s, 220 ps, 2.7%; branch 1 at q = (2/21, 2/21, 0), ×12, 15 cm⁻¹, 1.9 km/s, 110 ps, 2.5%; branch 1 at q = (4/21, 2/21, 0), ×24, 23 cm⁻¹, 1.8 km/s, 41 ps, 1.3%; branch 1 at q = (1/7, 1/21, 1/21), ×24, 19 cm⁻¹, 2.2 km/s, 14 ps, 0.8%; branch 2 at q = (1/7, 1/21, 1/21), ×24, 21 cm⁻¹, 2.6 km/s, 10.0 ps, 0.8%; branch 1 at q = (5/21, 1/7, 1/21), ×48, 32 cm⁻¹, 2.0 km/s, 9.3 ps, 0.7%. The modes nearest Γ also stand for the longer waves that the mesh misses, so their shares, and those of the lowest frequencies, depend on the mesh. The four-phonon rates are sampled at random, so the lifetime and share of a mode that is scattered mostly that way can be far off.", "It would be 27% higher without four-phonon scattering, the same with one isotope of each element, and 8% lower by relaxation times, which treat every collision as resisting the flow. Tunnelling between modes gives 8% of it, or 0.22 W/(m K), which is left out of the shares of the heat above. Our own correction for the longest sound waves, which phono3py's mesh samples poorly, gives 4% of the conductivity. In grains of 100 nm, whose walls scatter every phonon, it is 2.52 W/(m K), or 86% as much. Of the heat in those grains, tunnelling aside, half is carried below 71 cm⁻¹ and nine tenths below 121, and the lowest three branches carry 77%. Tunnelling isn't calculated again for the mean values without four-phonon scattering, with one isotope of each element and in grains, but is held at 0.22 W/(m K).", "By the fitted force constants, the lowest optical mode at Γ is 114 cm⁻¹, with 61% of its kinetic energy on As and 39% on In; and the lowest mode of the waves that double the cell, at X, is 41 cm⁻¹, moving the atoms mostly across the wavevector, with 72% of its kinetic energy on In and 28% on As.", "At 300 K its phonons are strongly damped. Heat then also shifts their frequencies, which is left out, and can change the value by a third or more.", "A separate calculation of its harmonic spectrum, by frozen waves, found no imaginary mode at its own wavevectors.", "The remaining notes are on the crystal's structure and ground state.", "The crystal lies 241 meV per atom above another structure of this formula, a measured one (COD 1537448) in space group F-43m."]}, "run_times": {"this_property": ["Drawing of randomly displaced supercells: 1 s on 4 vCPUs (AMD EPYC).", "r²SCAN single point, 76 runs: from 19 s (30 atoms, 3×3×3 k-mesh) to 69 s (32 atoms, 80 k-points) on 16 vCPUs (AMD EPYC), summing to 49 min.", "phono3py and FourPhonon, phonon Boltzmann transport with three-phonon scattering and randomly sampled four-phonon processes, after a fit of force constants to given forces (2 atoms, 9,261 three-phonon q-points): 5.3 min on 16 vCPUs (AMD EPYC).", "Together these used 14 vCPU-hours."]}}